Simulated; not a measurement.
{"formula": "C11H9CuIN3O", "space_group": "P-1", "property": "refractive index and optical absorption", "method": {"name": "r²SCAN+rVV10 by independent particles, moved to HSE06's gap, without excitons, local fields, phonons or spin–orbit coupling", "program": "dft", "known_error": "In our tests on 54 crystals with direct gaps over 1.2 eV, it missed the refractive index measured below the gap by 3% on average, while Abbe numbers were about a quarter too high, and absorption near the edge was often only half the measured."}, "notes": ["The onsets share the error of HSE06's gap. In our tests on 80 compounds of Cu or Ag, HSE06 missed the measured gap by 0.35 eV on average, and was usually too narrow.", "Coordinates of k are in the reciprocal axes of the conventional cell.", "The remaining notes are on the crystal's structure and ground state.", "r²SCAN binds monovalent Cu in halides too weakly against divalent Cu and the metal, by 0.3 to 0.5 eV for each Cu atom in our tests against measurement. So it makes the real CuCl, CuBr and CuI unstable, and halides with less Cu too stable.", "r²SCAN+rVV10 puts Cu's and Ag's filled d levels too high, so such a compound's gap is typically 0.6 to 1.1 eV too narrow, and can close."], "caution": "Some of these results are doubtful; see the notes after them.", "values": {"refractive_index_at_long_wavelengths": 1.85, "electronic_permittivity": 3.41, "refractive_index_at_589_nm": 1.92, "refractive_index_at_589_nm_by_polarisation": {"at 35° from b": 1.75, "at 19° from a": 1.97, "at 48° from c": 2.03}, "birefringence_at_long_wavelengths": 0.244, "birefringence_at_589_nm": 0.281, "abbe_number": null, "onset_of_direct_absorption_at_1_per_μm_eV": 2.71, "onset_above_band_gap_eV": 0.04, "onset_of_direct_absorption_at_10_per_μm_eV": 3.71, "direct_absorption_at_589_nm_per_μm": 0, "efficiency_of_an_ideal_solar_cell_0.5_μm_thick_by_direct_absorption_percent": 7.3}, "structure": {"cell": {"a": 8.567, "b": 8.754, "c": 9.231, "alpha": 69.69, "beta": 69.55, "gamma": 85.41}, "sites": [["Cu", "2i", 0.0652, 0.1041, 0.3617], ["C", "2i", 0.0077, 0.7411, 0.1603], ["C", "2i", 0.1254, 0.8056, 0.8685], ["C", "2i", 0.1474, 0.7538, 0.0205], ["C", "2i", 0.1445, 0.2136, 0.8588], ["C", "2i", 0.1548, 0.1609, 0.0148], ["C", "2i", 0.2213, 0.426, 0.2092], ["C", "2i", 0.3134, 0.713, 0.0358], ["C", "2i", 0.3301, 0.5588, 0.1597], ["C", "2i", 0.3469, 0.2637, 0.3883], ["C", "2i", 0.4536, 0.5382, 0.2307], ["C", "2i", 0.4614, 0.3892, 0.3463], ["O", "2i", 0.4257, 0.9479, 0.837], ["N", "2i", 0.0226, 0.1538, 0.1496], ["N", "2i", 0.2289, 0.2813, 0.3202], ["N", "2i", 0.4483, 0.8032, 0.9495], ["H", "2i", 0.0199, 0.7005, 0.2807], ["H", "2i", 0.1239, 0.4351, 0.1572], ["H", "2i", 0.2289, 0.8139, 0.7569], ["H", "2i", 0.2545, 0.2165, 0.7541], ["H", "2i", 0.2718, 0.1241, 0.0344], ["H", "2i", 0.3495, 0.1445, 0.4774], ["H", "2i", 0.4452, 0.6312, 0.5952], ["H", "2i", 0.4614, 0.0019, 0.2232], ["H", "2i", 0.4603, 0.3607, 0.8043], ["I", "2i", 0.2116, 0.8289, 0.4322]], "relaxed_in": "r²SCAN+rVV10", "starting_structure": "a measured one from the Crystallography Open Database"}, "ground_state": {"method": "r²SCAN+rVV10", "program": "dft", "energy_above_hull_meV_per_atom": 297, "magnetic_order": "none"}, "notes_on_the_results": {"notes": ["Every transition is moved up by 1.36 eV, which makes the least direct gap 2.68 eV, as in HSE06. That is also its band gap, to within 0.02 eV.", "The transition across r²SCAN+rVV10's least direct gap, at the zone-boundary point k = (0.5, 0, 0), is forbidden or nearly so: its Kane energy 2|p|²/m is under 0.01 eV. No transition at that point up to 3.0 eV higher has a mean Kane energy of 1 eV.", "Some polarisation reaches 1 per μm at 2.69 eV, and at 3.31 eV all of them do, a spread of 0.63 eV. The first polarisation lies at 34° from c and the last at 37° from a, 76° apart. In between, the strongest absorption falls back to 0.88 per μm, at 3.14 eV.", "Up to 10 eV, the mean ε₂, smoothed, has 7 peaks, of which the lowest in energy and the most prominent are 0.28 at 2.9 eV, 2.5 at 4.8 eV, 3.4 at 5.8 eV and 3.7 at 7.2 eV.", "The mean index rises by 0.0794 from 656 to 486 nm, for an Abbe number of 11.6, which doesn't count, since the crystal absorbs at or near those wavelengths.", "Sunlight (AM1.5G) offers 4.3 mA/cm² above the band gap of 2.67 eV, of which a film 500 nm thick on a mirror, with no reflection at its front, absorbs 3.4. With only the radiative loss of a perfect absorber with that gap, a film's efficiency would be 7.3%. That is as uncertain as the absorption near the edge.", "The shift exceeds the gap that it corrects, so the strength of the absorption near the edge is uncertain. Local fields would lower the index and the absorption most for light polarised perpendicular to its chains. If p, d or f levels of I form a band edge, spin–orbit coupling mixes them, which can brighten a weak or forbidden transition, though not one that parity forbids, and can shrink the spread between polarisations."]}, "run_times": {"this_property": ["HSE06 single point with band energies (52 atoms, 18 k-points, bands at 6 k-points): 53 s on 32 vCPUs (AMD EPYC).", "r²SCAN+rVV10 single point with independent-particle optics, 2 runs (52 atoms, 36 k-points): 44 s (1 k-point for the optics, 64 empty bands) and 11 min (138 empty bands) on 16 vCPUs (AMD EPYC).", "Together these used 3.5 vCPU-hours."]}}